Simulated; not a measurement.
{"formula": "SrAg2GeSe2S2", "space_group": "C2", "property": "lattice thermal conductivity", "of": {"temperature_K": 600}, "method": {"name": "the phonons' Boltzmann equation with three-phonon, four-phonon and isotope scattering, and wave-like tunnelling between branches, on forces from r²SCAN", "program": "The DFT code, phono3py 4.13 and FourPhonon 1.3, with our own scripts for the force constants", "known_error": "In our tests near 300 K, some in PBEsol, crystals that were too anharmonic for this method or had imaginary modes came out at 0.3 to 4 times the measured value."}, "notes": ["Se and S are ordered here on sites with like surroundings, over which a real sample may mix them at random. The conductivity is the ordered model's. Scattering by disorder is left out, so the disordered alloy's may be several times lower, above all where it mixes unlike masses.", "An element's sites are numbered in the order in which the structure lists them.", "Wavevectors q are in the reciprocal axes of the conventional cell.", "The remaining notes are on the crystal's structure and ground state.", "r²SCAN puts Cu's and Ag's filled d levels too high, so such a compound's gap is typically 0.6 to 1.1 eV too narrow, and can close."], "caution": "Some of these results are doubtful; see the notes after them.", "structure": {"cell": {"a": 9.844, "b": 7.836, "c": 6.949, "beta": 133.79}, "sites": [["Ag", "2a", 0, 0, 0], ["Ag", "2a", 0, 0.3831, 0], ["Sr", "2b", 0, 0.6767, 0.5], ["Ge", "2b", 0, 0.1652, 0.5], ["Se", "4c", 0.1954, 0.3387, 0.885], ["S", "4c", 0.1822, 0.0056, 0.4912]], "relaxed_in": "r²SCAN", "starting_structure": "a calculated one from the Open Quantum Materials Database"}, "values": {"conductivity_W_per_m_K": null}, "ground_state": {"method": "r²SCAN", "program": "dft", "energy_above_hull_meV_per_atom": 8, "magnetic_order": "none"}, "notes_on_the_results": {"notes": ["The conductivity isn't settled, since in displacements as large as thermal motion's at 600 K the cubic forces are 30.3% of the harmonic ones, and we trust force constants of the lattice at rest only up to 30%. The fitted force constants give no imaginary phonon.", "Its phonons' widths are on average 29.0% of their frequencies, counting none as over 100%, where we trust this perturbation theory only up to 8%. Without four-phonon scattering, whose calculated rates are unsure once they are so high, the mean width would be 11.9%. The solution itself came to 0.33 W/(m K), as a mean over directions. That and the figures below may be far off, and count as no values. In our tests, crystals that were too anharmonic mostly came out at 0.4 to 0.9 times their measured conductivities, but CuI at 4 times. The force constants were fitted to the forces in 178 randomly displaced supercells, with Born charges found by perturbation theory with r²SCAN.", "By direction, the solution came to 0.34 W/(m K) along a, 0.27 along b and 0.44 along c, and its principal values are 0.27, 0.28 and 0.44. The lowest lies along b.", "The heat capacity is 1.69 MJ/(m³ K). In displacements as large as classical thermal motion's, the cubic forces are 30% of the harmonic ones. The strongest bonds set that figure, which says little of a loosely held atom. Over all the modes, most of which carry little heat, the phonons' widths are on average 29.0% of their frequencies, and would be 11.9% without four-phonon scattering. Four-phonon collisions make 40% of the scattering of those that carry the heat.", "Half of the heat is carried by phonons below 27 cm⁻¹, and nine tenths below 164, in a spectrum that reaches 398 and whose widest gap runs from 292 to 363. Half is carried by free paths of over 1.8 nm, in modes that hold 0.74% of the heat capacity. Half is carried by phonons that are faster than 1.5 km/s, and half by those that live longer than 1.2 ps. These medians follow whichever modes still carry the heat, so more scattering can raise them.", "By frequency, in steps of 25 cm⁻¹ from zero, the shares of the heat are 46, 18, 7, 8, 6, 4, 5, 1, 0 and 1%, with 5% above 250. By branch, counted from the lowest at each wavevector, the first 6 carry 18, 29, 15, 2, 2 and 1%, and the other 18 together 33%.", "These are the 8 modes with the largest shares of the heat on this mesh of 1,386 wavevectors, each with its number of equivalent wavevectors, its frequency, speed and lifetime, and their joint share: branch 2 at q = (0, 1/9, 0), ×2, 9 cm⁻¹, 1.8 km/s, 27 ps, 4.2%; branch 2 at q = (0, 0, 1/11), ×2, 12 cm⁻¹, 1.9 km/s, 19 ps, 4.1%; branch 3 at q = (0, 1/9, 0), ×2, 15 cm⁻¹, 3.0 km/s, 5.4 ps, 2.3%; branch 2 at q = (0, 1/9, 1/11), ×4, 14 cm⁻¹, 1.8 km/s, 7.2 ps, 2.1%; branch 1 at q = (0, 1/9, 0), ×2, 7 cm⁻¹, 1.6 km/s, 18 ps, 2.1%; branch 2 at q = (1/7, 1/9, −1/11), ×4, 13 cm⁻¹, 1.7 km/s, 7.2 ps, 1.9%; branch 3 at q = (0, 0, 1/11), ×2, 23 cm⁻¹, 3.8 km/s, 1.8 ps, 1.6%; branch 3 at q = (0, 1/9, 1/11), ×4, 28 cm⁻¹, 3.4 km/s, 1.4 ps, 1.6%. The modes nearest Γ also stand for the longer waves that the mesh misses, so their shares, and those of the lowest frequencies, depend on the mesh. The four-phonon rates are sampled at random, so the lifetime and share of a mode that is scattered mostly that way can be far off.", "It would be 29% higher without four-phonon scattering, the same with one isotope of each element, and the same by relaxation times, which treat every collision as resisting the flow. Tunnelling between modes gives 68% of it, or 0.23 W/(m K), which is left out of the shares of the heat above. Our own correction for the longest sound waves, which phono3py's mesh samples poorly, gives 4% of the conductivity. In grains of 100 nm, whose walls scatter every phonon, it is 0.32 W/(m K), or 97% as much. That includes 0.23 W/(m K) of tunnelling, which was calculated again with the walls' scattering added to the modes' widths. Of the heat in those grains, tunnelling aside, half is carried below 30 cm⁻¹ and nine tenths below 166, and the lowest three branches carry 59%. With tunnelling, the conductivity within such a grain is 0.34 W/(m K) along a, 0.26 along b and 0.43 along c. Tunnelling isn't calculated again for the mean values without four-phonon scattering and with one isotope of each element, but is held at 0.23 W/(m K).", "By the fitted force constants, the lowest optical mode at Γ is 39 cm⁻¹, with 63% of its kinetic energy on Ag (61% on Ag2), 22% on Se and 10% on Sr; and the lowest mode of the waves that double the cell, at the zone-boundary point q = (1, 0, 0), is 29 cm⁻¹, with 83% of its kinetic energy on Ag (80% on Ag2) and 12% on Sr. Under 40 cm⁻¹ the fit can be off by tens of cm⁻¹, and can hide a weak instability. A mode can be low because its atoms are heavy, so these shares needn't show which atom is held most loosely.", "At 600 K its phonons are strongly damped. Heat then also shifts their frequencies, which is left out, and can change the value by a third or more.", "A separate calculation of its harmonic spectrum, by frozen waves, found no imaginary mode at its own wavevectors."]}, "run_times": {"this_property": ["Drawing of randomly displaced supercells: 1 s on 4 vCPUs (AMD EPYC).", "r²SCAN single point, 106 runs: from 7 s (40 atoms, 9 k-points) to 44 s (40 atoms, 2×2×2 k-mesh) on 16 vCPUs, summing to 22 min.", "r²SCAN single point, 76 runs: from 14 s (24 atoms, 9 k-points) to 62 s (40 atoms, 6 k-points) on 4 vCPUs, summing to 50 min.", "r²SCAN DFPT permittivity and Born charges with their ground state (8 atoms, 192 k-points, 9×9×9 k-mesh for the density and further k-points of its own for the field's response): 3.4 min on 16 vCPUs (AMD EPYC).", "phono3py and FourPhonon, phonon Boltzmann transport with three-phonon scattering and randomly sampled four-phonon processes, after a fit of force constants to given forces (8 atoms, 1,386 three-phonon q-points): 7.2 min on 16 vCPUs (Intel Xeon).", "Together these used 12 vCPU-hours."]}}